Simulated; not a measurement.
{"formula": "Cd4Te3Se", "space_group": "R3m", "property": "electric field gradients and quadrupole couplings", "method": {"name": "r²SCAN+rVV10", "program": "dft", "known_error": "In our tests on 74 crystals, 83 quadrupole couplings of various elements lay typically 10% from the measured ones, and within 25% four times in five, though small ones can be far off."}, "notes": ["The gradients are for atoms at rest. Vzz is the tensor's principal value of largest size. A site's number counts its element's sites in the structure's order.", "Spin–orbit coupling is left out, which can move the gradients at and beside Te. In our tests it moved some heavy elements' by next to nothing, and Bi's in Bi₂Se₃ by over half.", "The remaining notes are on the crystal's structure and ground state.", "Without spin–orbit coupling, a narrow gap in r²SCAN+rVV10 of a compound of Sb, Te, Hg or Tl can be too wide as well as too narrow.", "With spin–orbit coupling a gap in r²SCAN+rVV10 is usually too narrow, so it needn't be nearer the real one than the gap without."], "values": {"sites": {"Cd1": {"Vzz_1e21_V_per_m2": 0.24, "asymmetry": 0.0, "Vzz_axis": "along c (towards a neighbouring Te)"}, "Cd2": {"Vzz_1e21_V_per_m2": 0.23, "asymmetry": 0.0, "Vzz_axis": "along c (towards a neighbouring Te)"}, "Cd3": {"Vzz_1e21_V_per_m2": 0.132, "asymmetry": 0.0, "Vzz_axis": "along c (towards a neighbouring Te)"}, "Cd4": {"Vzz_1e21_V_per_m2": -1.19, "asymmetry": 0.0, "Vzz_axis": "along c (towards a neighbouring Se)"}, "Te1": {"Vzz_1e21_V_per_m2": 3.35, "asymmetry": 0.0}, "Te2": {"Vzz_1e21_V_per_m2": 3.55, "asymmetry": 0.0}, "Te3": {"Vzz_1e21_V_per_m2": 2.9, "asymmetry": 0.0}, "Se": {"Vzz_1e21_V_per_m2": -5.15, "asymmetry": 0.0}}}, "structure": {"cell": {"a": 4.536, "c": 44.43}, "sites": [["Cd", "3a", 0, 0, 0], ["Cd", "3a", 0, 0, 0.2473], ["Cd", "3a", 0, 0, 0.4948], ["Cd", "3a", 0, 0, 0.7424], ["Te", "3a", 0, 0, 0.184], ["Te", "3a", 0, 0, 0.4315], ["Te", "3a", 0, 0, 0.9364], ["Se", "3a", 0, 0, 0.6829]], "relaxed_in": "r²SCAN+rVV10", "starting_structure": "a calculated one from the Alexandria database"}, "ground_state": {"method": "r²SCAN+rVV10", "program": "dft", "energy_above_hull_meV_per_atom": 14, "magnetic_order": "none"}, "notes_on_the_results": {"notes": ["The remaining notes are on the crystal's structure and ground state.", "Another structure of this formula, one from the Materials Project in space group Pmm2, lies 6 meV per atom below the crystal."]}, "run_times": {"this_property": ["r²SCAN+rVV10 single point with electric field gradients (8 atoms, 128 k-points): 23 s on 4 vCPUs (AMD EPYC)."]}}